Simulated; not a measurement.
{"formula": "Rb3ErY2S6", "space_group": "C2/m", "property": "relaxed structure and formation energy", "method": {"name": "r²SCAN+rVV10", "program": "our DFT code"}, "notes": ["A learned potential took the relaxation's first steps, and DFT finished it. No distortion of lower symmetry was looked for, except any that an order of spins or orbitals brings, so the crystal may be unstable against one.", "The hull is built from a list of measured and predicted phases of these elements, in the same method. Most of those were relaxed by a learned potential and then loosely by DFT, which in a few left the potential's cell as it was.", "A label such as Rb1 counts that element's sites, in the structure's order.", "The formation energy is relative to bcc Rb, hcp Er (taken without spin, though weak 5d moments would lower that metal by about 20 meV per atom in r²SCAN with 4f frozen), hcp Y (ferromagnetic in r²SCAN+rVV10, unlike the real metal; the moments lower that metal by about 40 meV per Y atom) and orthorhombic S₈.", "Our list of phases has no other structure of this formula, so none was compared.", "Er is calculated as trivalent, with its 4f electrons held in the core, so their moment and levels are left out. Its PAW file is pslibrary's, regenerated with an added f projector that was set by agreement with VASP.", "Holding 4f in the core leaves false steps in formation energy from one lanthanide to the next. The energy above the hull mostly cancels these steps. A frozen 4f shell overstates the lanthanides' contraction. In our r²SCAN tests against measured cells, insulators' volumes were typically 2% too large with Pr or Nd and 1 to 2% too small with Dy to Tm, against 0.5% too large with Y, La or Lu.", "The gap in r²SCAN+rVV10 is usually too narrow, but the 4f levels that are left out, above all Pr's and Tb's, can really lie inside a wide gap, and make the real one narrower still."], "values": {"formation_energy_eV_per_atom": -2.182, "energy_above_hull_meV_per_atom": 0, "band_gap_eV": 2.64, "gap_is_direct": false, "least_direct_gap_eV": 3.03, "density_g_per_cm3": 4.11, "volume_Å3_per_atom": 26.75, "magnetic_order_without_4f_moments": "none", "dimensions_of_bonding": 3, "is_polar": false, "nearest_neighbours_Å": {"Er–S": 2.74, "Y–S": 2.76, "Rb–S": 3.29}, "neighbours": {"Rb1": "6 S (4 at 3.29 and 2 at 3.31 Å) [RbS₆ octahedron, angles 75 to 105°]", "Rb2": "6 S (4 at 3.29 and 2 at 3.30 Å) [RbS₆ octahedron, angles 75 to 105°]", "Er": "6 S at 2.74 Å [ErS₆ octahedron, angles 86 to 94°]", "Y": "6 S at 2.76 Å [YS₆ octahedron, angles 85 to 94°]", "S1": "1 Er at 2.74 Å, 2 Y at 2.76 Å and 3 Rb (2 at 3.29 and 1 at 3.31 Å)", "S2": "1 Er at 2.74 Å, 2 Y at 2.76 Å and 3 Rb (2 at 3.29 and 1 at 3.30 Å)"}, "lowest_mixture_of_other_formulas": [{"formula": "RbYS2", "space_group": "R-3m", "share_of_atoms": 0.667, "formation_energy_eV_per_atom": -2.182, "structure_is_from": "the Materials Project"}, {"formula": "RbErS2", "space_group": "R-3m", "share_of_atoms": 0.333, "formation_energy_eV_per_atom": -2.182, "structure_is_from": "the Materials Project"}], "energy_above_that_mixture_meV_per_atom": 0}, "structure": {"cell": {"a": 6.98, "b": 12.09, "c": 7.954, "beta": 107.01}, "sites": [["Rb", "2a", 0, 0, 0], ["Rb", "4g", 0, 0.3328, 0], ["Er", "2d", 0, 0.5, 0.5], ["Y", "4h", 0, 0.1667, 0.5], ["S", "4i", 0.234, 0, 0.6934], ["S", "8j", 0.2297, 0.3347, 0.6933]], "relaxed_in": "r²SCAN+rVV10", "before_relaxation": {"source": "a calculated one from the Alexandria database", "space_group": "C2/m", "cell": {"a": 7.052, "b": 12.214, "c": 8.038, "beta": 107}, "sites": [["Rb", "2a", 0, 0, 0], ["Rb", "4g", 0, 0.3329, 0], ["Er", "2d", 0, 0.5, 0.5], ["Y", "4h", 0, 0.1666, 0.5], ["S", "4i", 0.2331, 0, 0.6917], ["S", "8j", 0.2293, 0.3346, 0.6916]]}}, "notes_on_the_results": {"notes": ["Through its 6 S, Er shares edges with 6 Y. Through its 6 S, Y shares edges with 3 Er and 3 Y. That count leaves out Rb.", "No moments survive from a start with parallel spins.", "The band gap is indirect, from Γ to the zone-boundary point k = (0, 1, 0). The least direct gap lies at a point near k = (0.5, 0.39, −0.5). Here k is in the reciprocal axes of the conventional cell."], "on_the_method": {"known_error": "On compounds with a large volume per atom in our tests, it missed measured formation enthalpies by 0.06 eV per atom and volumes by 1.7% on average. Its competing phases and elements may have used any of our builds. Put on one zero, their energies agreed within 0.13 meV per atom in nine of ten, but about one magnetic run in fifty ended in another state."}}, "run_times": {"relaxation_and_ground_state": ["The learned potential PET-OMat, first guess at the structure, which DFT may not use (12 atoms): 8 s on 4 vCPUs (AMD EPYC).", "Our DFT code, r²SCAN+rVV10 single point (12 atoms, 30 k-points, spin-polarised): 28 s on 4 vCPUs (Intel Xeon).", "Our DFT code, r²SCAN+rVV10 single point (12 atoms, 135 k-points): 8 s on 16 vCPUs (Intel Xeon).", "Our DFT code, r²SCAN+rVV10 relaxation (12 atoms, 30 k-points, 4 steps): 6 s on 16 vCPUs (AMD EPYC).", "Our DFT code, r²SCAN+rVV10 single point with band energies, 2 runs (12 atoms, 30 k-points): 7 s (bands at 34 k-points) and 9 s (bands at 77 k-points) on 16 vCPUs (Intel Xeon).", "Our DFT code, r²SCAN+rVV10 single point with band energies (12 atoms, 30 k-points, bands at 18 k-points): 21 s on 4 vCPUs (Intel Xeon).", "Together these used 12 vCPU-minutes."]}}